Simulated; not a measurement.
{"formula": "As2Te3", "space_group": "P2_1/m", "property": "orbital make-up of the electronic states", "method": {"name": "r²SCAN+rVV10, with Löwdin's projections of the states", "program": "our DFT code", "known_error": "In our tests on 61 crystals, our DFT code and VASP agreed within 0.05 eV on a centre and 1 point on a share nine times in ten, but another choice of orbitals often changes a share by 10 to 60% of itself, and typically moves a centre by 0.1 eV, or by 0.3 for an early metal's d and 0.7 for a metal's p."}, "notes": ["Our DFT code projects the states on free atoms' orbitals, made orthogonal by Löwdin's method, and our own script averages over energy, so counts and shares are approximate.", "A shell's centre is the mean energy of the middle 80% of its filled states, over all its element's atoms, and its marks are the means around their 10% and 90% points. Its count includes its share of the bonds, so a formally empty shell has one too.", "Energies are from the valence-band top, and states are counted down to −17 eV. A shell may have gaps between its marks, so its centre is a mean and needn't be a level. Weight in a distant band can pull a mark far out, and the centre too.", "The shares of the highest filled and the lowest empty state are means over any states that are degenerate with them. Those within 0.3 eV can differ, since a flatter band nearby can outweigh that state.", "The rest of the states lies in shells that aren't named, such as most elements' outer s, or in no orbital, as between the atoms.", "These states are calculated without spin–orbit coupling, which would split Te 5p, and could mix or swap the make-up of the band edges.", "The remaining notes are on the crystal's structure and ground state.", "A real form can lie above another if it is made at high pressure or temperature. DFT can also misrank two forms, as r²SCAN puts rutile above anatase, and hcp Co above bcc.", "The ground state's band edges weren't searched for again with spin–orbit coupling, so its gap with that may be too wide. The ground state's two gaps alone don't show whether spin–orbit coupling has inverted the bands.", "With spin–orbit coupling a gap in r²SCAN+rVV10 is usually too narrow, unless the bands are inverted, so it needn't be nearer the real one than the gap without."], "caution": "The crystal's structure or ground state is in some doubt; see the notes after the results.", "structure": {"cell": {"a": 7.008, "b": 16.234, "c": 10.328, "beta": 103.06}, "sites": [["As", "2e", 0.386, 0.25, 0.2093], ["As", "2e", 0.6016, 0.25, 0.8171], ["As", "4f", 0.1007, 0.1293, 0.821], ["As", "4f", 0.1053, 0.6209, 0.8076], ["As", "4f", 0.4005, 0.5091, 0.177], ["Te", "2a", 0, 0, 0], ["Te", "2e", 0.208, 0.25, 0.6577], ["Te", "2e", 0.7707, 0.25, 0.3475], ["Te", "2e", 0.9923, 0.25, 0.9927], ["Te", "4f", 0.2181, 0.0007, 0.6581], ["Te", "4f", 0.2716, 0.1243, 0.3479], ["Te", "4f", 0.2895, 0.6249, 0.342], ["Te", "4f", 0.4941, 0.1256, 0.993]], "relaxed_in": "r²SCAN+rVV10", "starting_structure": "a calculated one from the Materials Project"}, "values": {"filled_shells": {"As 4s": {"electrons_per_atom": 1.9, "centre_eV": -10.8, "lower_mark_eV": -13.7, "upper_mark_eV": -3.2}, "As 4p": {"electrons_per_atom": 3.0, "centre_eV": -4.2, "lower_mark_eV": -9.5, "upper_mark_eV": -2.1}, "Te 5s": {"electrons_per_atom": 1.9, "centre_eV": -11.16, "lower_mark_eV": -13.4, "upper_mark_eV": -6.9}, "Te 5p": {"electrons_per_atom": 4.1, "centre_eV": -2.77, "lower_mark_eV": -6.6, "upper_mark_eV": -0.7}}, "shares_within_0.3_eV_of_the_valence_band_top_percent": {"Te 5p": 78, "As 4s": 11, "As 4p": 7, "Te 5s": 1, "the rest": 2}, "shares_within_0.3_eV_of_the_conduction_band_bottom_percent": {"As 4p": 50, "Te 5p": 38, "Te 5s": 5, "As 4s": 2, "the rest": 4}, "shares_of_the_highest_filled_state_percent": {"Te 5p": 80, "As 4s": 13, "As 4p": 4, "Te 5s": 1, "the rest": 2}, "shares_of_the_lowest_empty_state_percent": {"As 4p": 58, "Te 5p": 28, "Te 5s": 9, "As 4s": 2, "the rest": 3}}, "ground_state": {"method": "r²SCAN+rVV10", "program": "our DFT code", "energy_above_hull_meV_per_atom": 16, "magnetic_order": "none"}, "notes_on_the_results": {"notes": ["The remaining notes are on the crystal's structure and ground state.", "The crystal lies 16 meV per atom above another structure of this formula, a measured one (COD 9017478) in space group C2/m, whose strongest bonds, judged by their lengths, form chains.", "In r²SCAN+rVV10, a gap as narrow as this crystal's is often half the real one, or less."]}, "run_times": {"this_property": ["Our DFT code, r²SCAN+rVV10 single point with density of states (40 atoms, 45 k-points, 192-point k-mesh for the density of states): 7.5 min on 16 vCPUs (AMD EPYC)."]}}